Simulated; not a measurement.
{"formula": "ZnPaF6", "space_group": "Fm-3m", "property": "refractive index and optical absorption", "method": {"name": "r²SCAN by independent particles, moved to HSE06's gap, without excitons, local fields, phonons or spin–orbit coupling", "program": "dft", "known_error": "We have no test on magnets, and in our tests on 54 other crystals with direct gaps over 1.2 eV, it missed the refractive index measured below the gap by 3% on average."}, "notes": ["Spin–orbit coupling, which is left out, splits a partly filled f shell, and may change the gap and this spectrum markedly.", "The onsets share the error of HSE06's gap. We have no test on such magnets, and in our tests on four magnetic dioxides of actinides HSE06 missed the measured gap by 0.3 eV on average.", "The remaining notes are on the crystal's structure and ground state.", "Few compounds of Pa have been made, so a missing competing phase is likelier than usual.", "A partly filled 5f shell has several states in r²SCAN, and a calculation can end in one that is up to 0.1 eV per atom above the lowest, with another gap and another ranking of the magnetic orders.", "r²SCAN puts the filled 5f levels of protactinium too high and the empty ones too low, so the real gap may be much wider than r²SCAN's, as it was by 1.5 to 2 eV in our tests of three dioxides.", "With spin–orbit coupling a gap in r²SCAN is usually too narrow, so it needn't be nearer the real one than the gap without.", "r²SCAN can choose the wrong magnetic order, or give one to a crystal that really has none."], "caution": "Some of these results are doubtful; see the notes after them.", "values": {"refractive_index_at_long_wavelengths": 1.43, "electronic_permittivity": 2.04, "refractive_index_at_589_nm": 1.44, "abbe_number": 70, "onset_of_direct_absorption_at_1_per_μm_eV": 5.81, "onset_above_band_gap_eV": 2.28, "onset_of_direct_absorption_at_10_per_μm_eV": 5.91, "direct_absorption_at_589_nm_per_μm": 0, "efficiency_of_an_ideal_solar_cell_0.5_μm_thick_by_direct_absorption_percent": 0.0}, "structure": {"cell": {"a": 8.436}, "sites": [["Zn", "4a", 0, 0, 0], ["Pa", "4b", 0.5, 0.5, 0.5], ["F", "24e", 0.2393, 0, 0]], "relaxed_in": "r²SCAN", "starting_structure": "a calculated one from the Alexandria database"}, "ground_state": {"method": "r²SCAN", "program": "dft", "energy_above_hull_meV_per_atom": 54, "magnetic_order": "ferromagnetic", "kind_of_order_is_decided_in_this_method": false}, "notes_on_the_results": {"notes": ["Every transition is moved up by 1.94 eV, which makes the least direct gap 3.56 eV, as in HSE06. The band gap in HSE06 is 3.53 eV, and without phonons nothing is absorbed between the two.", "The transition across r²SCAN's least direct gap, at L, is forbidden or nearly so: its Kane energy 2|p|²/m is under 0.01 eV. No transition at that point up to 3.0 eV higher has a mean Kane energy of 1 eV.", "Direct absorption that is under 1 per μm, but can still matter in a thick piece, begins at the least direct gap of 3.56 eV.", "Up to 11 eV, the mean ε₂, smoothed by 0.1 eV, has peaks of 0.69 at 6.2 eV, 0.61 at 8.7 eV, 2.1 at 9.6 eV and 1.2 at 10.4 eV.", "The shift exceeds the gap that it corrects, so the strength of the absorption near the edge is uncertain. Where that absorption is strong, the index is uncertain too, even at long wavelengths. In a magnet one shift for all transitions is crude, and those within an ion's own shell, which colour many such crystals, are missing. With Pa, spin–orbit coupling could lower the edge by anything from almost nothing to about 1.2 eV, and no value from this spectrum is corrected for that. If p, d or f levels of Pa form a band edge, spin–orbit coupling mixes them, which can brighten a weak or forbidden transition, though not one that parity forbids. r²SCAN misplaces the f levels of Pa, so the transitions from or to them are unreliable.", "The remaining notes are on the crystal's structure and ground state.", "The ground state's moments on protactinium are the spins alone, without the orbital moments that spin–orbit coupling brings. The real moments on protactinium, and their order, may be quite different, or they may vanish.", "The magnetic order is undecided, since the lowest states are too close to rank with confidence.", "The gap depends on the order: in r²SCAN and on the same k-points, another state, with opposed spins and no net moment, has a gap that is 0.08 eV wider."]}, "run_times": {"this_property": ["HSE06 single point with band energies, 2 runs (8 atoms, 4×4×4 k-mesh, bands at 1 k-point, spin-polarised): 34 to 42 s each on 16 vCPUs (Intel Xeon).", "PBEsol+U single point, 2 runs (8 atoms, 16 k-points, spin-polarised): 5 to 6 s each on 4 vCPUs (Intel Xeon).", "PBEsol+U search for the lowest filling of the orbitals (8 atoms, 16 k-points, spin-polarised, light settings): 10 s on 4 vCPUs (Intel Xeon).", "r²SCAN single point with independent-particle optics, 2 runs (8 atoms, 432 k-points, spin-polarised): 32 s (1 k-point for the optics, 26 empty bands) and 3.4 min (42 empty bands, k·p interpolation between the k-points) on 4 vCPUs (Intel Xeon).", "Together these used 37 vCPU-minutes."]}}